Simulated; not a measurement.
{"what": "The passage of one W atom through monolayer h-BN with a single B vacancy, at 2% biaxial tension.", "series": ["Metals through monolayer h-BN with a single B vacancy, at 2% biaxial tension (the metal changes)", "W through monolayer h-BN with a single B vacancy, under biaxial tension (the strain changes)"], "method": "Plane-wave PAW DFT in our DFT code, with a smooth cutoff about 510 eV, Gaussian smearing of 0.01 eV, a dipole correction and a search for lower electronic states at each minimum and top. Structures, and every value that names no other method, are from r²SCAN+rVV10 on Γ alone, at its own lattice constant. The values of HSE06+rVV10, rev-vdW-DF2, RPBE are single points at those structures, and not their own minima or saddles. HSE06's rVV10 has our DFT code's own fitted damping. RPBE has no dispersion. The periodic cell is neutral, with one guest, and the sheet free-standing, with no substrate, metal film or field. Energies are static, with no zero-point or thermal terms, and with collinear spin and no spin–orbit coupling.", "search": "The learned potential PET-MAD-S 1.6 proposed the structures: it dropped the atom on up to ten spots of each face (or of one, where they're alike) and put it at 16 random places in the sheet, all within 2.3 Å of the defect's middle, and relaxed 12 ways through, of which 1 had its minima relaxed in DFT. The minima and tops given here were then relaxed in r²SCAN+rVV10, with every atom free and the cell fixed, the tops by a climbing elastic band. The atom was also dropped into the widest channel in r²SCAN+rVV10 itself. The path is the lowest over all those hops, which may be joined through copies by symmetry. Hops that looked far lower than the highest weren't climbed. No path was tried on which the atom stays behind in place of one of the sheet's, so a lower route may exist.", "lab_check": "The barriers are unchecked, as we found no measured one for a metal's passage through a known opening. Against related measurements, mostly on supported sheets or bulk crystals, r²SCAN+rVV10 missed two of our marks. Taking a top under the free atom's energy plus 0.3 eV as passable, it gave 4 of 5 reported outcomes (3 of them inferred with DFT's help), but not the only one that was blocked, Au at bilayer silica. For K on graphene it gave a binding 46% (0.46 eV) stronger, and a height just over 7% lower, than those on graphite, against marks of 25% and 7%. It met our marks on 6 bond lengths in graphene's holes (1.2% off on average; 4 are EXAFS fits of N-doped carbon powders) and on adatoms' sites and magnetism (5 of 6 right, but not Co's site).", "known_errors": "The search can miss a lower path or minimum. A second one, with other random starts and twice the effort, moved 5 of 58 random cases' barriers by over 0.1 eV: one down by 0.4 eV (53%), and four up by 8 to 14%. Another learned potential led DFT to a barrier over 0.1 eV lower in 2 of 27 (by 4 to 5%), and to such a deeper minimum in 1 of 28 (by 7% of its binding). Cells about twice as large moved 10 barriers by 0.05 eV on average (1.5% of their mean, but 45% of the smallest), and their binding energies by up to 7%, though the cases that depend most on the k-mesh weren't among them. In 4 cases VASP, on the same structures, differed by up to 0.02 eV in the barrier (at most 8%) and up to 0.13 eV in the binding energy (29% of that one).", "definitions": "A minimum counts if the guest has pulled none of the sheet's atoms from its place and lies within 3.1 Å of the defect's axis, or else only where no other was found. A landing is the lowest such one that an atom dropped from that side relaxed into, which can lie within the sheet, or at which the proposed paths stopped at over 0.5 Å from the middle on that side, if the way from there has the same top. A barrier is the path's top over that landing, so it leaves out the energy to get away again afterwards. The binding energy is the free atom's and the empty sheet's, less that of the deepest minimum that counts, which needn't lie on the path. A height is over the sheet's middle plane, as that lies about the atom. The solid metal is bcc W.", "empty_sheet": {"cell": "N36B35", "unstrained_lattice_constant_A": 2.499, "faces_are_alike": true, "widest_straight_channel_radius_to_the_nuclei_A": 1.67, "buckling_A": 0.0, "cell_moment_muB": {"r²SCAN+rVV10": 1.0, "HSE06+rVV10": 1.0, "rev-vdW-DF2": 1.0, "RPBE": 1.0}, "highest_filled_and_lowest_empty_level_from_the_upper_vacuum_eV": {"r²SCAN+rVV10": [-6.12, -4.8], "HSE06+rVV10": [-6.67, -4.45]}, "about": "This is the lowest form that was found from starts near the plain cut. One whose atoms have hopped to other sites could be lower.", "largest_move_as_the_opening_relaxed_A": 0.23}, "free_atom_moment_muB": {"r²SCAN+rVV10": 6.0, "HSE06+rVV10": 6.0, "rev-vdW-DF2": 6.0, "RPBE": 6.0}, "outcome": "In r²SCAN+rVV10 the cell's moment is 3 μB at the upper landing and 1 at the top, so the barrier assumes that the spin changes freely on the way. In r²SCAN+rVV10 the opening holds the atom 10.1 eV more tightly than the perfect sheet does, so getting away costs more than passing.", "energies": {"barrier_from_above_eV": {"r²SCAN+rVV10": 1.13, "HSE06+rVV10": 1.13, "rev-vdW-DF2": 0.91, "RPBE": 1.22}, "binding_energy_eV": {"r²SCAN+rVV10": 10.51, "HSE06+rVV10": 10.79, "rev-vdW-DF2": 10.83, "RPBE": 9.72}, "top_over_the_free_atom_eV": {"r²SCAN+rVV10": -9.38, "HSE06+rVV10": -9.65, "rev-vdW-DF2": -9.93, "RPBE": -8.5}, "deepest_minimum_over_the_solid_metal_eV": {"r²SCAN+rVV10": -2.15}, "top_over_the_solid_metal_eV": {"r²SCAN+rVV10": -1.02}, "deepest_minimum_over_an_adatom_on_the_perfect_sheet_eV": {"r²SCAN+rVV10": -10.13, "HSE06+rVV10": -10.43, "rev-vdW-DF2": -10.45, "RPBE": -9.82}, "top_over_an_adatom_on_the_perfect_sheet_eV": {"r²SCAN+rVV10": -9.0, "HSE06+rVV10": -9.29, "rev-vdW-DF2": -9.54, "RPBE": -8.59}}, "agreement": {"barrier_from_above": "The 4 functionals span 0.31 eV (27% of r²SCAN+rVV10's value), and agree on the sign.", "binding_energy": "The 4 functionals span 1.11 eV (11% of r²SCAN+rVV10's value), and agree on the sign.", "top_over_the_free_atom": "The 4 functionals span 1.43 eV (15% of r²SCAN+rVV10's value), and agree on the sign."}, "rates": {"about": "log₁₀ of the passages a second of an atom at the upper landing, by Arrhenius's law with an assumed, and not calculated, attempt frequency of 10¹³ per second. It leaves out getting away on the far side, and the atom's leaving by easier ways.", "at_100_C": {"r²SCAN+rVV10": -2.3, "HSE06+rVV10": -2.3, "rev-vdW-DF2": 0.7, "RPBE": -3.5, "spread_in_decades": 4.2}, "at_400_C": {"r²SCAN+rVV10": 4.5, "HSE06+rVV10": 4.5, "rev-vdW-DF2": 6.2, "RPBE": 3.9, "spread_in_decades": 2.3}}, "landing_from_above": {"height_A": 1.15, "nearest_neighbours_A": {"N": [1.93, 1.93, 1.93]}, "guest_hirshfeld_moment_muB": 2.5, "guest_bader_charge_e": 1.47, "largest_move_of_a_sheet_atom_A": 0.4, "cell_moment_muB": {"r²SCAN+rVV10": 3.0, "HSE06+rVV10": 3.0, "rev-vdW-DF2": 3.0, "RPBE": 3.0}, "highest_filled_and_lowest_empty_level_from_the_upper_vacuum_eV": {"r²SCAN+rVV10": [-4.01, -1.87], "HSE06+rVV10": [-4.59, -1.69]}}, "top_of_the_path": {"height_A": 0.2, "nearest_neighbours_A": {"N": [1.83, 1.87, 1.87], "B": [2.56, 2.56]}, "guest_hirshfeld_moment_muB": 0.68, "guest_bader_charge_e": 1.51, "largest_move_of_a_sheet_atom_A": 0.65, "cell_moment_muB": {"r²SCAN+rVV10": 1.0, "HSE06+rVV10": 1.0, "rev-vdW-DF2": 1.0, "RPBE": 1.0}, "highest_filled_and_lowest_empty_level_from_the_upper_vacuum_eV": {"r²SCAN+rVV10": [-3.49, -2.36], "HSE06+rVV10": [-3.95, -2.02]}, "energy_of_bending_the_sheet_alone_eV": 0.94}, "path": {"about": "From above to below, in r²SCAN+rVV10. Energies count from the landing from above, and the images' include the smearing's entropy.", "steps": [{"minimum_eV": 0.0, "height_A": 1.15, "nearest_neighbours_A": {"N": [1.93, 1.93, 1.93]}}, {"hop": "climbed", "top_eV": 1.13, "images_height_A": [1.15, 1.01, 0.2, -0.87, -1.15], "images_eV": [0.0, 0.19, 1.13, 0.41, 0.0], "images_cell_moment_muB": [3.0, 3.0, 1.0, 3.0, 3.0]}, {"minimum_eV": 0.0, "height_A": -1.15, "nearest_neighbours_A": {"N": [1.93, 1.93, 1.93]}}], "crosses_this_far_from_the_axis_A": 0.2}, "structures": {"about": "Cartesian positions in Å, from r²SCAN+rVV10, of the guest and of 24 of the sheet's atoms about its way.", "cell": [[15.296, 0.0, 0.0], [-7.648, 13.247, 0.0], [0.0, 0.0, 14.0]], "empty": ["N 1.46 -0.86 0.00", "B -1.32 2.24 0.00", "N -0.01 1.70 0.00", "N -1.29 3.72 0.00", "B 1.28 -2.26 0.00", "N 2.58 -2.98 0.00", "B 2.58 0.01 0.00", "N 3.86 -0.75 0.00", "B 1.30 2.23 0.00", "N 2.56 1.48 0.00", "B 0.00 4.44 0.00", "N 1.28 3.71 0.00", "B 3.84 -2.22 0.00", "B 3.83 2.21 0.00", "N -3.85 -0.74 0.00", "B -3.83 -2.21 0.00", "N -2.57 -2.96 0.00", "B -2.58 0.03 0.00", "N -1.45 -0.84 0.00", "B -3.84 2.22 0.00", "N -2.57 1.49 0.00", "B 0.00 -4.44 0.00", "B -1.27 -2.25 0.00", "N 0.00 -2.97 0.00"], "landing_from_above": ["W 0.00 0.00 1.36", "N 1.46 -0.84 0.40", "B -1.30 2.28 0.16", "N 0.00 1.68 0.40", "N -1.29 3.73 -0.01", "B 1.33 -2.26 0.16", "N 2.58 -2.98 -0.01", "B 2.62 -0.02 0.16", "N 3.87 -0.74 -0.01", "B 1.30 2.28 0.16", "N 2.56 1.48 0.14", "B 0.00 4.44 -0.03", "N 1.29 3.73 -0.01", "B 3.85 -2.22 -0.03", "B 3.83 2.21 0.03", "N -3.87 -0.74 -0.01", "B -3.85 -2.22 -0.03", "N -2.58 -2.98 -0.01", "B -2.62 -0.02 0.16", "N -1.45 -0.84 0.40", "B -3.83 2.21 0.03", "N -2.56 1.48 0.15", "B 0.00 -4.42 0.03", "B -1.33 -2.26 0.16", "N 0.00 -2.95 0.14"], "top_of_the_path": ["W -0.16 -0.09 0.22", "N 1.52 -0.90 0.40", "B -1.31 2.33 0.08", "N -0.02 1.77 0.41", "N -1.30 3.76 -0.01", "B 1.36 -2.30 0.08", "N 2.61 -3.01 -0.01", "B 2.65 -0.02 0.25", "N 3.90 -0.75 0.09", "B 1.31 2.31 0.25", "N 2.56 1.48 0.24", "B 0.00 4.46 0.03", "N 1.30 3.75 0.09", "B 3.87 -2.23 0.03", "B 3.83 2.21 0.13", "N -3.90 -0.75 -0.07", "B -3.86 -2.23 -0.06", "N -2.60 -3.00 -0.07", "B -2.67 -0.02 -0.23", "N -1.55 -0.90 -0.64", "B -3.83 2.21 -0.06", "N -2.55 1.48 -0.11", "B 0.00 -4.42 -0.06", "B -1.35 -2.30 -0.23", "N 0.01 -2.94 -0.11"]}, "run_times": ["relaxation with r²SCAN+rVV10 in our DFT code (2 atoms): 4 s on 8 vCPUs (AMD EPYC).", "starting structures, relaxed by the learned potential PET-MAD-S 1.6 (71 atoms): 70 s on 4 vCPUs (AMD EPYC).", "r²SCAN+rVV10 relaxations in our DFT code, with searches for lower electronic states, 17 runs (71 to 72 atoms): 91 to 1,125 s each on 16 vCPUs (AMD EPYC, AMD EPYC 9755, Intel Xeon).", "a search for resting places and paths, by the learned potential PET-MAD-S 1.6 (72 atoms): 307 s on 8 vCPUs (Intel Xeon).", "r²SCAN+rVV10 climbing elastic band in our DFT code, with a search for lower electronic states at its top, 2 runs (72 atoms): 508 to 795 s each on 16 vCPUs (AMD EPYC).", "single points in our DFT code, with searches for lower electronic states, by r²SCAN+rVV10, rev-vdW-DF2, RPBE, 4 runs (1 to 72 atoms): 49 to 166 s each on 16 vCPUs (AMD EPYC).", "HSE06+rVV10 single point in our DFT code, started from r²SCAN+rVV10's, with searches for lower electronic states, 2 runs (72 atoms): 21 to 27 s each on one H100.", "single points in our DFT code, with searches for lower electronic states, by r²SCAN+rVV10 (71 atoms): 101 s on 16 vCPUs (AMD EPYC).", "HSE06+rVV10 single point in our DFT code, started from r²SCAN+rVV10's, with searches for lower electronic states, 2 runs (1 to 71 atoms): 19 to 20 s each on one H200.", "r²SCAN+rVV10 relaxation of the solid metal in our DFT code (1 atoms): 9 s on 8 vCPUs (AMD EPYC)."]}